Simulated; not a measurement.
{"formula": "OsAs2", "space_group": "Pnnm", "property": "the gap in a hybrid made for molecules, with unscreened exchange at long range", "method": {"name": "a long-range corrected hybrid, starting from the crystal as relaxed in r²SCAN", "program": "dft", "settings": {"hybrid": "CAM-B3LYP"}, "run_in": "CAM-B3LYP", "as_run": ["The DFT code calculated the crystal as relaxed in r²SCAN, with no atom moved, in CAM-B3LYP, which has 19% exact exchange at short range and 65% at long range, with parameters fitted to molecules."], "in_general": "CAM-B3LYP (Yanai et al., 2004) and LC-ωPBE (Vydrov and Scuseria, 2006) lack a crystal's screening. Spin–orbit coupling and zero-point motion are left out. Allowing for those, in our tests CAM-B3LYP's gaps were 1 to 3 eV too wide in semiconductors and main-group oxides, and LC-ωPBE's 4 to 5, reaching 5 and 7 with partly filled d shells. CAM-B3LYP was within about 1 eV in alkali halides and alkaline-earth fluorides. The DFT code gives the levels and the moments. Our own scripts find the band edges, taking levels between the k-mesh's points from a like hybrid of shorter range."}, "notes": ["The DFT code calculated the crystal as relaxed in r²SCAN, with no atom moved, in CAM-B3LYP, which has 19% exact exchange at short range and 65% at long range, with parameters fitted to molecules."], "values": {"band_gap_by_CAM-B3LYP_in_eV": 3.71}, "structure": {"cell": {"a": 5.42, "b": 6.208, "c": 3.041}, "sites": [["Os", "2a", 0, 0, 0], ["As", "4g", 0.171, 0.3664, 0]], "relaxed_in": "r²SCAN", "starting_structure": "a measured one from the Crystallography Open Database"}, "notes_on_the_results": {"notes": ["Band gap (CAM-B3LYP): 3.71 eV, indirect, from a point near k = (0, 0.37, 0.19) to a point near k = (0, 0, 0.21). The least direct gap is 4.13 eV, at a point near k = (0.01, 0.25, 0.22). r²SCAN's own gap is 0.80 eV, and its least direct gap is 1.06 eV. Here k is in the reciprocal axes of the conventional cell."]}, "run_times": {"this_calculation": ["CAM-B3LYP single point (6 atoms, 180 k-points): 29 s on 16 vCPUs (AMD EPYC).", "The DFT code, double-range-separated hybrid single point with band energies (6 atoms, 180 k-points, bands at 9 k-points): 2.0 min on 16 vCPUs (AMD EPYC).", "Together these used 39 vCPU-minutes."]}}